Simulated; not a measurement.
{"formula": "C14H14N2O", "space_group": "P-1", "property": "orbital make-up of the electronic states", "method": {"name": "r²SCAN+rVV10, with Löwdin's projections of the states", "program": "our DFT code", "known_error": "In our tests on 61 crystals, our DFT code and VASP agreed within 0.05 eV on a centre and 1 point on a share nine times in ten, but another choice of orbitals often changes a share by 10 to 60% of itself, and typically moves a centre by 0.1 eV, or by 0.3 for an early metal's d and 0.7 for a metal's p."}, "notes": ["Our DFT code projects the states on free atoms' orbitals, made orthogonal by Löwdin's method, and our own script averages over energy, so counts and shares are approximate.", "A shell's centre is the mean energy of the middle 80% of its filled states, over all its element's atoms, and its marks are the means around their 10% and 90% points. Its count includes its share of the bonds, so a formally empty shell has one too.", "What a shell has below the lowest energy that is counted, as in the 2s bands of N, O and F, is left out, so its count can be short.", "Energies are from the valence-band top, and states are counted down to −12 eV. A shell may have gaps between its marks, so its centre is a mean and needn't be a level. Weight in a distant band can pull a mark far out, and the centre too.", "The shares of the highest filled and the lowest empty state are means over any states that are degenerate with them. Those within 0.3 eV can differ, since a flatter band nearby can outweigh that state.", "The rest of the states lies in shells that aren't named, such as most elements' outer s, or in no orbital, as between the atoms.", "The remaining notes are on the crystal's structure and ground state.", "In a crystal of molecules, the gap in r²SCAN+rVV10 was typically 35 to 45% narrower than by G₀W₀ in our tests."], "values": {"filled_shells": {"C 2p": {"electrons_per_atom": 2.7, "centre_eV": -5.36, "lower_mark_eV": -9.2, "upper_mark_eV": -2.4}, "H 1s": {"electrons_per_atom": 0.7, "centre_eV": -5.65, "lower_mark_eV": -9.8, "upper_mark_eV": -3.0}, "O 2p": {"electrons_per_atom": 4.6, "centre_eV": -3.65, "lower_mark_eV": -6.9, "upper_mark_eV": -1.3}, "N 2p": {"electrons_per_atom": 3.1, "centre_eV": -4.73, "lower_mark_eV": -8.6, "upper_mark_eV": -2.4}}, "shares_within_0.3_eV_of_the_valence_band_top_percent": {"C 2p": 69, "O 2p": 15, "N 2p": 14, "the rest": 1}, "shares_within_0.3_eV_of_the_conduction_band_bottom_percent": {"C 2p": 81, "N 2p": 11, "O 2p": 3, "the rest": 4}, "shares_of_the_highest_filled_state_percent": {"C 2p": 71, "O 2p": 14, "N 2p": 14, "the rest": 1}, "shares_of_the_lowest_empty_state_percent": {"C 2p": 81, "N 2p": 11, "O 2p": 3, "H 1s": 1, "the rest": 4}}, "structure": {"cell": {"a": 7.014, "b": 7.7, "c": 11.883, "alpha": 97.85, "beta": 102.45, "gamma": 115.84}, "sites": [["C", "2i", 0.1137, 0.3644, 0.4072], ["C", "2i", 0.1313, 0.7956, 0.6557], ["C", "2i", 0.1865, 0.8308, 0.7885], ["C", "2i", 0.1943, 0.9939, 0.8577], ["C", "2i", 0.2195, 0.6904, 0.8433], ["C", "2i", 0.2201, 0.525, 0.7763], ["C", "2i", 0.229, 0.0276, 0.982], ["C", "2i", 0.2513, 0.7115, 0.9666], ["C", "2i", 0.274, 0.8963, 0.1523], ["C", "2i", 0.2809, 0.3021, 0.3787], ["C", "2i", 0.2807, 0.5742, 0.0257], ["C", "2i", 0.2944, 0.1443, 0.4401], ["C", "2i", 0.3, 0.7631, 0.2095], ["C", "2i", 0.3046, 0.5982, 0.1449], ["H", "2i", 0.1408, 0.396, 0.5036], ["H", "2i", 0.1406, 0.5029, 0.3819], ["H", "2i", 0.1391, 0.0021, 0.4069], ["H", "2i", 0.1631, 0.9359, 0.6323], ["H", "2i", 0.1747, 0.1057, 0.8176], ["H", "2i", 0.2385, 0.7447, 0.6241], ["H", "2i", 0.2372, 0.248, 0.2818], ["H", "2i", 0.2702, 1.0278, 0.1938], ["H", "2i", 0.2814, 0.4469, 0.9748], ["H", "2i", 0.3161, 0.7864, 0.3037], ["H", "2i", 0.327, 0.4904, 0.1879], ["H", "2i", 0.3286, 0.1958, 0.5363], ["H", "2i", 0.4276, 0.1143, 0.4265], ["H", "2i", 0.4453, 0.434, 0.4058], ["O", "2i", 0.2421, 0.1708, 0.0497], ["N", "2i", 0.2181, 0.3876, 0.7205], ["N", "2i", 0.2515, 0.8733, 0.0331]], "relaxed_in": "r²SCAN+rVV10", "starting_structure": "a measured one from the Crystallography Open Database"}, "ground_state": {"method": "r²SCAN+rVV10", "program": "our DFT code", "energy_above_hull_meV_per_atom": 175, "magnetic_order": "none"}, "run_times": {"this_property": ["Our DFT code, r²SCAN+rVV10 single point with density of states (62 atoms, 48 k-points, 405-point k-mesh for the density of states): 2.2 min on 16 vCPUs (AMD EPYC)."]}}